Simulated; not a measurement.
{"formula": "NdPdSn", "space_group": "Pnma", "property": "optical response and colour of a metal", "method": {"name": "r²SCAN", "program": "our DFT code", "known_error": "In our tests on 21 metals, its reflectance near 633 nm missed the measured one by 4 percentage points in the median, but by 19 to 28 in copper, TiN and AuAl₂, and in an earlier test by 38 in VN."}, "notes": ["The spectrum is that of independent particles, without local fields or spin–orbit coupling. The free electrons' damping isn't calculated, but taken as 0.1 eV. The transitions between bands are smeared by 0.1 eV, and their lifetimes, which would smooth peaks and dips, are left out.", "A reflectance is a flat surface's at normal incidence, and the colour is that of its mirror reflection in daylight. They and ε are means over polarisations. The film is free-standing and has that mean ε, and the sunlight is AM1.5G. The sphere is far smaller than the wavelength, and a value for a range is a mean over photon energy.", "The 4f electrons of Nd are held in the core, so every transition from or to them is missing.", "The lowest plasmon is taken as the first energy at which ε₁ rises through zero with an ε₂ under 2, or under 5 if that zero is sharp. The strongest peak of energy loss can lie far higher. Over 8 eV ε₁ often grazes zero, so the plasmon can be many eV wide, and another zero could have counted. Its energy hasn't been tested against measurement.", "The remaining notes are on the crystal's structure and ground state.", "Nd is calculated as trivalent, with its 4f electrons held in the core, so their moment and levels are left out. Its PAW file is pslibrary's, regenerated with an added f projector that was set by agreement with VASP.", "The ground state's values with spin–orbit coupling are our DFT code's without it, plus the changes that VASP finds in r²SCAN, since our DFT code can't add it with our PAW files that hold 4f electrons in the core."], "values": {"unscreened_plasma_energy_of_free_electrons_eV": 3.31, "least_unscreened_plasma_energy_over_polarisations_eV": 2.96, "polarisation_of_plasmon_and_onset": "along b", "lowest_plasmon_eV": 13.17, "interband_onset_eV": null, "reflectance_percent": {"450 nm": 39, "550 nm": 42, "633 nm": 44, "650 nm": 44}, "permittivity_at_633_nm": {"ε1": 2.2, "ε2": 13}, "interband_ε2": {"0.5 eV": 34, "0.75 eV": 21, "1 eV": 21, "1.25 eV": 23, "1.5 eV": 18, "2 eV": 13, "3 eV": 10, "5 eV": 7.4}, "colour_CIELAB": {"L*": 71, "a*": 1, "b*": 3, "C*": 4}, "sunlight_absorbed_by_an_opaque_piece_percent": 50, "daylight_through_a_10_nm_film_percent": 36, "width_of_hyperbolic_range_eV": 0.0, "absorption_of_a_small_sphere_in_water_um2_per_um3": {"400 to 700 nm": 17, "700 to 1350 nm": 7.6}, "mean_interband_ε2_from_800_to_2500_nm": 22}, "structure": {"cell": {"a": 7.511, "b": 4.703, "c": 7.987}, "sites": [["Nd", "4c", 0.0119, 0.25, 0.2034], ["Pd", "4c", 0.3015, 0.25, 0.9163], ["Sn", "4c", 0.19, 0.25, 0.588]], "relaxed_in": "r²SCAN", "starting_structure": "a calculated one from the Materials Project"}, "ground_state": {"method": "r²SCAN", "program": "our DFT code", "energy_above_hull_meV_per_atom": 0, "magnetic_order_without_4f_moments": "none"}, "notes_on_the_results": {"notes": ["The free electrons' plasma energy is 3.31 eV (3.0 along a, 3.8 along b and 3.1 along c). The plasmon is given for light polarised along b, where the crystal conducts best. That polarisation's ε₁ first rises through zero at 1.73 eV, but with an ε₂ of 9.6 that is too damped to count as a plasmon. The lowest zero that is sharp, or has little loss, is the plasmon at 13.17 eV.", "Up to 8 eV, the mean ε₂ of the transitions between bands has a local peak of 13 at 4.0 eV. For light polarised along b, the ε₂ of the transitions between bands is already over 1 at 0.3 eV, the lowest energy that is looked at, so no onset is given. A clear window, in which it stays under 1 just above the plasmon, is looked for only where the plasmon lies under 5 eV.", "At 633 nm, by axis, ε is −2.3 + 13i along a, 3.4 + 8.5i along b and 5.6 + 17i along c. Depending on the polarisation, it reflects 50% along a, 34% along b and 47% along c, a contrast of 17 points by the unrounded values.", "The absorption of a small sphere of it in water has no strong, clear peak between 0.5 and 5 eV, but rises to 68 μm² per μm³ by 5 eV. The sphere's plasmon needs ε₁ near −3.5 and a small ε₂.", "From 0.71 eV to 2.30 eV, ε₁ is negative for one polarisation and positive for another, and that is the widest of several such stretches. But to count as hyperbolic it has to be larger in size than ε₂ in both, and no such range is 0.05 eV wide. Within that stretch it comes nearest at 0.87 eV, where ε is 11 + 23i along a, −10 + 20i along b and −6.8 + 17i along c."]}, "run_times": {"this_property": ["Our DFT code, r²SCAN single point with independent-particle optics (12 atoms, 224 k-points, 112-point k-mesh for the optics, 207 bands, k·p interpolation between the k-points): 3.0 min on 4 vCPUs (Intel Xeon)."]}}